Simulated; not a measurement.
{"formula": "Tl2PbNpS4", "space_group": "P2/m", "property": "magnetic ground state among collinear orders", "method": {"name": "r²SCAN+rVV10", "program": "dft", "known_error": "On compounds of Ce, Yb and the actinides in our tests, it told rightly whether a magnet has a net moment or is an antiferromagnet in 29 of 41, and gave moments to 30 of 43 that have no magnetic order."}, "notes": ["The moments are spins alone, and a site's is that within a sphere whose radius is about 0.4 of its atom's shortest bond.", "A label such as S1 counts that element's sites, in the structure's order.", "The values with spin–orbit coupling rest on a further run, with no atom moved and the spins started along c. All the others leave it out. A small change in an actinide's spin doesn't show that the coupling matters little.", "A partly filled 5f shell has several states in r²SCAN, and a calculation can end in one that is up to 0.1 eV per atom above the lowest, with another gap and another ranking of the magnetic orders.", "The moments on neptunium are the spins alone, without the orbital moment, which opposes the spin and is usually as large or larger. The real moments on neptunium, and their order, may be quite different, or they may vanish.", "r²SCAN puts the filled 5f levels of neptunium too high and the empty ones too low, so the real gap may be much wider than r²SCAN's."], "caution": "Some of these results are doubtful; see the notes after them.", "structure": {"cell": {"a": 7.217, "b": 4.11, "c": 7.683, "beta": 107.52}, "sites": [["Tl", "1a", 0, 0, 0], ["Tl", "1e", 0.5, 0.5, 0], ["Pb", "1f", 0, 0.5, 0.5], ["Np", "1g", 0.5, 0, 0.5], ["S", "2m", 0.2649, 0, 0.7081], ["S", "2n", 0.2851, 0.5, 0.297]], "relaxed_in": "r²SCAN+rVV10", "starting_structure": "a calculated one from the Alexandria database"}, "values": {"magnetic_order": "antiferromagnetic", "kind_of_order_is_decided_in_this_method": true, "net_moment_μB_per_formula_unit": 0.0, "site_moments_μB": {"Np": [2.96, -2.96], "S1": [0.05, -0.05], "S2": [0.05, -0.05]}, "with_spin_orbit": {"sizes_of_spin_moments_μB": {"Np": 2.8}}, "without_it_on_the_same_k_points": {"sizes_of_spin_moments_μB": {"Np": 2.96}}, "list_of_orders": [{"order": "the ground state's order (spins opposed in none of the Np–Np pairs at 4.11 Å, all at 7.22 Å and none at 7.68 Å)", "energy_meV_per_magnetic_atom": -2.4}, {"order": "spins opposed in none of the Np–Np pairs at 4.11 Å, none at 7.22 Å and all at 7.68 Å", "energy_meV_per_magnetic_atom": -2.4}, {"order": "spins opposed in none of the Np–Np pairs at 4.11 Å, all at 7.22 Å and all at 7.68 Å", "energy_meV_per_magnetic_atom": -2.0}, {"order": "parallel spins", "energy_meV_per_magnetic_atom": 0}, {"order": "spins opposed in all of the Np–Np pairs at 4.11 Å, all at 7.22 Å and none at 7.68 Å", "energy_meV_per_magnetic_atom": 0.9}]}, "ground_state": {"method": "r²SCAN+rVV10", "program": "dft", "energy_above_hull_meV_per_atom": 9}, "notes_on_the_results": {"notes": ["By their coarse meshes of k-points, the list's energies can be several meV off.", "Spins are parallel out to 4.11 Å, and opposed in all of the Np–Np pairs at 7.22 Å and in none at 7.68 Å. The spins form alternating (100) layers, 6.9 Å apart.", "This is the lowest state found from nine collinear starts. The list's distances and energies, per Np, are from rougher runs with fewer k-points, on the structure relaxed from parallel spins. With the full k-points, and relaxed only where that promised a gain, this state lies 2.3 meV per Np below parallel spins. Relaxing this order promised next to no gain, so its structure is the one to which the parallel start relaxed. The list leaves out further states, from +1.4 up."]}}